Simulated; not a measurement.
{"material": "amorphous SiO₂/largely crystalline HfO₂ with an oxide layer of 75% Pr and 25% Gd", "family": "dipole layers between amorphous silica and largely crystalline hafnia", "design": {"dopant": "Pr", "codopant": "Gd", "share": 25}, "added_cations_1e14_per_cm2": {"Gd": 1.81, "Pr": 5.44}, "method": "Learned potentials made this structure. NEP89 quenched the two films, and PET-MAD relaxed them, and then, with every mass set to 25 u, melted the middle of the stack at 5000 K, held it at 3200 K for 4.5 ps, cooled it to 1400 K in 9 ps and then to 100 K, and relaxed it. r²SCAN in VASP at 420 eV (PAW, Γ point, dipole correction) then relaxed it for up to 12 steps, towards 0.12 eV/Å. Atoms tagged 0 stayed where the potentials put them, and those tagged 2 moved as one body. A threshold shift is the vacuum step of a blank, which is the same stack with a layer of HfO₂, less this stack's. The learned potential is poor for open 4f shells, so it melted Y in place of Gd, and only the DFT relaxation tells the two apart. There Gd is trivalent, with its 4f electrons held in the core, so their levels are left out of the gap. The learned potential is poor for open 4f shells, so it melted La in place of Pr, and only the DFT relaxation tells the two apart. There Pr is trivalent, with its 4f electrons held in the core, so their levels are left out of the gap. Our DFT code has no PAW file of Eu, Gd or Yb with 4f in the core, so VASP calculated these cells. The undoped ones are our DFT code's.", "check_against_measurements": "This method missed its check: for six elements, differences between mean shifts were 0.32 V off, where 0.25 was allowed and predicting no change gives 0.44. That supports a large change's direction, and not its size. The other quantities are unchecked. Measured with Gd alone, in other stacks: about −0.35 V from a cap of unknown dose, though +0.11 V without the gate's silicon overlayer (Caraveo-Frescas et al., Applied Physics Letters, 2012). No measured shift was compared for Pr.", "limits": "There is no silicon channel, gate metal or fixed charge, and the layer was put at the interface by hand. The potentials have no explicit long-range electrostatics. PET-MAD's energies favour large dipoles more than r²SCAN's do, so it probably exaggerates differences between layers. The slab's free faces can set its gap. The melt's height is fixed by an assumed volume for each oxide, which the added thickness mostly repeats.", "note": "This is one small glass. Its step scatters from glass to glass by 0.6 to 1.2 V, depending on the layer, so only the mean of many is a prediction. A state's shares are of its weight inside VASP's PAW spheres, and another division would give other shares.", "caution": "Some of these results are doubtful; see the notes after them.", "zero_of_the_shifts": "The blank only adds HfO₂ to HfO₂, which should shift nothing, yet its vacuum step lies 0.26 ± 0.05 V from that of the stack with no layer, for an unknown cause. So the zero of these shifts is unsure by about that much, and those from the blank were mostly more negative than the measured ones.", "threshold_shift_of_all_cells_V": {"mean": -0.551, "standard_error": 0.065, "cells": 128, "mean_from_the_stack_with_no_layer": -0.287}, "r2SCAN": {"vacuum_step_hafnia_less_silica_eV": -1.17, "slab_gap_eV": 4.424, "highest_filled_state_shares": {"O": 0.93, "Si": 0.0, "Hf": 0.03, "Pr": 0.04, "Gd": 0.0}, "lowest_empty_state_shares": {"O": 0.15, "Si": 0.0, "Hf": 0.85, "Pr": 0.0, "Gd": 0.0}, "threshold_shift_V": 0.204, "largest_force_left_eV_per_angstrom": 0.117, "dopants": {"Gd": {"effective_coordination_number": 4.85, "oxygen_bond_angstrom": 2.269, "share_of_its_oxygens_on_Si": 0.67, "share_of_its_oxygens_on_Hf": 0.33}, "Pr": {"effective_coordination_number": 4.82, "oxygen_bond_angstrom": 2.375, "share_of_its_oxygens_on_Si": 0.33, "share_of_its_oxygens_on_Hf": 0.71}}, "Si_O_Si_bridges": 42, "oxygens_on_one_Si": 12, "O_O_bonds": 0}, "HSE06_on_that_structure": {"slab_gap_eV": 5.498}, "structure_from_the_learned_potentials": {"cell_angstrom": [10.5, 10.5, 29.0], "elements": "O Si Si Si O O O Si O O O O O O O Si O O Si Si O O Si O O Si O O Si O Si O Si O Si O O O Si O O O O O Si Si O O O Si O O O O Si O O Si O O O O O Si O Si O Si Si Si O O O O Hf O O O Hf Hf O Hf O Hf Hf O O Hf O O O O Hf O O O O Hf Hf O O O Hf O O Hf O O O O Hf O Hf Hf O O Hf Hf Hf O O O O O O O O O Hf O O Hf Hf Hf Hf O O O O Hf O O O O O O O Pr Pr Pr O O O Pr Gd Pr O Pr O Gd O O O O", "tags": "00010101100101010011101101110001011110000001000010010101011110101100010112121211111222221212111212222222112122211212121121221211112122121122211111111111111111111111", "positions_angstrom": [[7.743, 0.365, 5.358], [9.655, 6.299, 7.977], [7.18, 1.645, 6.234], [7.977, 5.447, 12.12], [1.966, 5.513, 5.56], [2.633, 3.759, 9.481], [10.245, 7.582, 7.192], [2.722, 9.644, 10.082], [1.88, 0.433, 10.656], [6.762, 8.245, 5.164], [7.498, 1.3, 7.811], [6.404, 1.295, 14.481], [8.402, 5.485, 7.327], [4.295, 9.784, 10.42], [0.429, 5.288, 7.899], [7.16, 0.589, 13.235], [3.124, 0.401, 6.585], [3.268, 7.054, 7.323], [3.234, 4.151, 15.433], [2.36, 4.34, 10.915], [5.956, 10.304, 12.388], [9.973, 4.476, 5.607], [5.538, 6.68, 10.885], [3.462, 3.879, 12.072], [5.882, 6.712, 7.151], [2.76, 7.019, 11.814], [6.307, 8.092, 10.904], [6.983, 10.277, 9.957], [1.796, 0.036, 7.455], [5.55, 1.588, 6.034], [4.544, 6.226, 7.909], [2.205, 8.37, 10.996], [3.195, 3.532, 8.001], [9.342, 6.718, 9.461], [9.138, 2.626, 11.946], [7.764, 1.707, 12.168], [6.534, 5.512, 11.332], [1.057, 1.199, 8.349], [6.973, 10.341, 8.36], [4.412, 6.795, 5.025], [4.245, 4.676, 7.527], [9.366, 8.758, 5.173], [4.045, 2.17, 8.11], [1.135, 3.692, 11.778], [7.913, 9.271, 5.753], [8.308, 4.665, 5.929], [7.144, 5.593, 5.126], [2.264, 9.379, 8.5], [10.053, 1.865, 10.745], [2.872, 6.86, 5.745], [5.365, 10.351, 8.002], [4.789, 6.392, 9.486], [7.734, 9.245, 7.402], [4.345, 6.896, 11.955], [6.051, 6.814, 5.54], [8.703, 4.124, 11.511], [7.751, 3.126, 5.903], [5.842, 9.638, 10.925], [9.837, 2.517, 13.393], [3.337, 0.555, 16.997], [2.088, 6.858, 13.219], [1.903, 3.441, 6.989], [8.736, 6.868, 12.059], [0.908, 4.65, 6.466], [2.127, 5.933, 10.776], [2.188, 3.235, 12.981], [0.64, 10.018, 6.484], [0.274, 8.526, 5.992], [4.538, 0.976, 7.152], [0.426, 0.781, 9.86], [1.712, 7.989, 5.355], [8.279, 10.016, 13.712], [6.107, 9.019, 18.127], [2.243, 5.759, 22.154], [10.122, 2.244, 19.758], [10.216, 2.263, 21.948], [8.84, 9.113, 17.904], [2.244, 9.259, 22.157], [2.148, 4.167, 18.728], [5.016, 5.64, 19.841], [3.363, 8.833, 18.89], [1.543, 8.055, 14.716], [0.886, 9.323, 18.285], [3.709, 9.258, 23.554], [6.374, 0.515, 22.453], [7.489, 2.266, 22.155], [4.961, 5.764, 21.97], [6.374, 7.513, 22.453], [1.333, 2.25, 18.518], [5.004, 0.512, 23.927], [2.246, 7.338, 16.499], [7.819, 4.015, 23.971], [9.94, 9.296, 19.755], [6.256, 4.022, 20.306], [10.289, 6.917, 15.273], [7.486, 9.264, 22.158], [3.308, 6.077, 18.893], [3.709, 2.257, 23.555], [8.966, 2.263, 23.535], [10.258, 7.513, 23.902], [7.818, 0.516, 23.97], [10.214, 5.762, 21.947], [3.708, 5.758, 23.552], [4.961, 9.263, 21.971], [8.757, 7.524, 19.888], [2.26, 0.349, 18.574], [2.561, 7.507, 23.971], [0.88, 0.461, 20.324], [2.561, 4.008, 23.97], [5.004, 7.509, 23.928], [1.129, 0.508, 22.435], [5.79, 7.494, 20.329], [1.899, 7.514, 18.439], [1.129, 4.008, 22.433], [3.832, 3.735, 19.65], [2.561, 0.508, 23.975], [9.888, 5.816, 19.846], [8.966, 5.762, 23.535], [7.624, 7.525, 17.97], [3.793, 0.698, 19.818], [10.259, 4.01, 23.903], [1.42, 10.028, 14.893], [10.256, 0.513, 23.903], [5.004, 4.012, 23.929], [9.052, 2.512, 17.997], [4.962, 2.265, 21.972], [8.932, 0.553, 19.708], [6.27, 0.481, 20.269], [5.048, 9.358, 19.817], [6.198, 5.778, 18.234], [2.244, 2.257, 22.157], [7.574, 4.026, 18.334], [1.128, 7.509, 22.433], [8.965, 9.262, 23.535], [5.147, 2.207, 19.863], [7.488, 5.763, 22.156], [2.304, 4.196, 16.744], [0.89, 4.075, 20.327], [7.819, 7.513, 23.969], [6.374, 4.014, 22.453], [10.214, 9.263, 21.948], [8.792, 5.765, 17.968], [0.751, 5.698, 18.287], [6.216, 2.442, 18.18], [2.264, 1.682, 13.295], [0.84, 7.492, 20.26], [0.028, 8.55, 13.124], [6.302, 3.713, 14.696], [10.094, 4.883, 16.1], [3.728, 0.488, 14.824], [8.886, 4.044, 19.959], [4.377, 5.305, 15.334], [4.115, 2.828, 15.196], [0.237, 0.343, 13.197], [10.273, 7.913, 10.897], [4.699, 7.426, 16.217], [3.697, 8.601, 14.688], [7.665, 0.57, 17.742], [7.224, 7.546, 16.002], [8.608, 7.751, 14.135], [7.78, 4.038, 16.294], [10.14, 9.887, 10.025], [2.007, 4.158, 14.309], [7.731, 5.359, 13.727]]}, "structure_after_r2SCAN": {"cell_angstrom": [10.5, 10.5, 29.0], "elements": "O Si Si Si O O O Si O O O O O O O Si O O Si Si O O Si O O Si O O Si O Si O Si O Si O O O Si O O O O O Si Si O O O Si O O O O Si O O Si O O O O O Si O Si O Si Si Si O O O O Hf O O O Hf Hf O Hf O Hf Hf O O Hf O O O O Hf O O O O Hf Hf O O O Hf O O Hf O O O O Hf O Hf Hf O O Hf Hf Hf O O O O O O O O O Hf O O Hf Hf Hf Hf O O O O Hf O O O O O O O Pr Pr Pr O O O Pr Gd Pr O Pr O Gd O O O O", "tags": "00010101100101010011101101110001011110000001000010010101011110101100010112121211111222221212111212222222112122211212121121221211112122121122211111111111111111111111", "positions_angstrom": [[7.743, 0.365, 5.358], [9.655, 6.299, 7.977], [7.18, 1.645, 6.234], [7.951, 5.397, 12.073], [1.966, 5.513, 5.56], [2.604, 3.787, 9.462], [10.245, 7.582, 7.192], [2.764, 9.665, 10.075], [1.922, 0.453, 10.647], [6.762, 8.245, 5.164], [7.498, 1.3, 7.811], [6.367, 1.341, 14.44], [8.402, 5.485, 7.327], [4.337, 9.835, 10.4], [0.429, 5.288, 7.899], [7.176, 0.621, 13.239], [3.124, 0.401, 6.585], [3.268, 7.054, 7.323], [3.254, 4.166, 15.401], [2.321, 4.379, 10.887], [5.997, 10.302, 12.392], [9.973, 4.476, 5.607], [5.552, 6.676, 10.858], [3.423, 3.897, 12.028], [5.882, 6.712, 7.151], [2.802, 7.026, 11.816], [6.299, 8.097, 10.916], [7.014, 10.274, 9.952], [1.796, 0.036, 7.455], [5.55, 1.588, 6.034], [4.544, 6.226, 7.909], [2.306, 8.401, 11.022], [3.195, 3.532, 8.001], [9.344, 6.702, 9.464], [9.169, 2.629, 11.947], [7.8, 1.706, 12.163], [6.582, 5.508, 11.181], [1.057, 1.199, 8.349], [6.973, 10.341, 8.36], [4.412, 6.795, 5.025], [4.245, 4.676, 7.527], [9.366, 8.758, 5.173], [4.045, 2.17, 8.11], [1.087, 3.763, 11.768], [7.913, 9.271, 5.753], [8.308, 4.665, 5.929], [7.144, 5.593, 5.126], [2.264, 9.379, 8.5], [10.095, 1.84, 10.773], [2.872, 6.86, 5.745], [5.365, 10.351, 8.002], [4.758, 6.439, 9.477], [7.734, 9.245, 7.402], [4.378, 6.819, 11.963], [6.051, 6.814, 5.54], [8.727, 4.104, 11.464], [7.751, 3.126, 5.903], [5.869, 9.651, 10.925], [9.864, 2.54, 13.397], [3.45, 0.413, 16.933], [2.079, 6.877, 13.197], [1.903, 3.441, 6.989], [8.781, 6.789, 12.101], [0.908, 4.65, 6.466], [2.117, 5.983, 10.752], [2.151, 3.281, 12.957], [0.64, 10.018, 6.484], [0.274, 8.526, 5.992], [4.538, 0.976, 7.152], [0.454, 0.765, 9.872], [1.712, 7.989, 5.355], [8.306, 10.072, 13.752], [6.172, 8.904, 18.07], [2.385, 5.626, 22.08], [10.285, 2.107, 19.71], [10.358, 2.131, 21.873], [8.929, 8.955, 17.918], [2.386, 9.127, 22.082], [2.263, 4.057, 18.682], [5.141, 5.501, 19.769], [3.474, 8.7, 18.836], [1.581, 8.08, 14.708], [1.002, 9.189, 18.235], [3.852, 9.126, 23.48], [6.516, 0.383, 22.378], [7.631, 2.134, 22.081], [5.104, 5.632, 21.896], [6.516, 7.381, 22.378], [1.473, 2.127, 18.468], [5.147, 0.38, 23.853], [2.322, 7.284, 16.451], [7.962, 3.883, 23.897], [10.075, 9.138, 19.71], [6.382, 3.891, 20.259], [10.342, 6.917, 15.265], [7.629, 9.132, 22.083], [3.41, 5.95, 18.862], [3.852, 2.125, 23.48], [9.108, 2.131, 23.461], [10.401, 7.381, 23.828], [7.96, 0.384, 23.896], [10.357, 5.63, 21.873], [3.85, 5.626, 23.478], [5.103, 9.131, 21.897], [8.872, 7.397, 19.892], [2.378, 0.214, 18.502], [2.704, 7.375, 23.896], [1.048, 0.33, 20.267], [2.704, 3.876, 23.896], [5.147, 7.377, 23.853], [1.272, 0.376, 22.361], [5.919, 7.365, 20.247], [2.012, 7.386, 18.389], [1.272, 3.876, 22.358], [3.977, 3.611, 19.527], [2.703, 0.376, 23.901], [10.004, 5.711, 19.808], [9.108, 5.63, 23.46], [7.692, 7.39, 17.968], [3.945, 0.578, 19.703], [10.402, 3.878, 23.829], [1.442, 10.051, 14.896], [10.399, 0.381, 23.828], [5.147, 3.88, 23.854], [9.157, 2.333, 18.022], [5.104, 2.133, 21.897], [9.105, 0.403, 19.753], [6.404, 0.357, 20.167], [5.138, 9.233, 19.761], [6.32, 5.626, 18.189], [2.386, 2.125, 22.082], [7.752, 3.896, 18.289], [1.271, 7.377, 22.358], [9.107, 9.13, 23.461], [5.268, 2.102, 19.793], [7.63, 5.631, 22.081], [2.283, 4.115, 16.691], [1.042, 3.946, 20.272], [7.962, 7.38, 23.895], [6.516, 3.882, 22.379], [10.357, 9.131, 21.873], [8.9, 5.68, 17.973], [0.858, 5.584, 18.249], [6.33, 2.361, 18.114], [2.219, 1.726, 13.28], [0.964, 7.367, 20.206], [0.046, 8.56, 13.147], [6.355, 3.703, 14.85], [10.284, 4.848, 16.094], [3.701, 0.516, 14.735], [9.043, 3.924, 19.91], [4.414, 5.311, 15.426], [4.113, 2.842, 15.118], [0.221, 0.355, 13.209], [10.36, 7.841, 10.926], [4.754, 7.488, 16.186], [3.717, 8.636, 14.62], [7.745, 0.429, 17.913], [7.256, 7.442, 16.017], [8.626, 7.743, 14.152], [8.044, 3.94, 16.29], [10.193, 9.858, 10.056], [2.02, 4.235, 14.278], [7.567, 5.254, 13.639]]}, "notes_on_the_results": {"known_limit": "Where our DFT code holds a lanthanide's 4f shell in the core, it uses pslibrary's PAW files with an added f projector. That projector was set by agreement with VASP, so a repeat in VASP isn't wholly independent. "}, "run_times": ["melt and quench of 2 cells with the learned potential PET-MAD, 64 runs (164 atoms): 1,934 to 5,823 s each on 4 vCPUs (AMD EPYC, Intel Xeon).", "r²SCAN relaxation in VASP, 128 runs (164 atoms): 898 to 4,539 s each on 16 vCPUs (AMD EPYC, Intel Xeon).", "HSE06 single point in VASP, 4 runs (164 atoms): 1,324 to 2,390 s each on 16 vCPUs (AMD EPYC, Intel Xeon)."]}